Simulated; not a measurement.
{"formula": "Ba2LaInSe5", "space_group": "Cmc2_1", "property": "band gap", "method": {"name": "HSE06, without phonons or spin–orbit coupling, but for the values that name the coupling", "program": "dft", "known_error": "In our tests on 150 semiconductors to which it gave 1 to 4 eV, HSE06 missed the measured gap by 0.3 eV on average, and was up to about 1 eV too narrow in ionic ones."}, "notes": ["In our tests on 16 gaps under 4 eV, HSE06 with the coupling was 0.2 eV narrower than measured on average, and it can be 1 eV narrower in an ionic crystal."], "values": {"band_gap_eV": 1.91, "gap_type": "direct", "valence_top_at": "Γ", "conduction_bottom_at": "Γ", "least_direct_gap_eV": 1.91, "band_gap_with_spin_orbit_eV": 1.82}, "structure": {"cell": {"a": 4.371, "b": 19.093, "c": 13.319}, "sites": [["Ba", "4a", 0, 0.1147, 0], ["Ba", "4a", 0, 0.1285, 0.3655], ["La", "4a", 0, 0.2103, 0.6643], ["In", "4a", 0, 0.4501, 0.2454], ["Se", "4a", 0, 0.0451, 0.6343], ["Se", "4a", 0, 0.291, 0.015], ["Se", "4a", 0, 0.3175, 0.3191], ["Se", "4a", 0, 0.3615, 0.6805], ["Se", "4a", 0, 0.4945, 0.9179]], "relaxed_in": "r²SCAN+rVV10", "starting_structure": "a calculated one from the Alexandria database"}, "ground_state": {"method": "r²SCAN+rVV10", "program": "dft", "energy_above_hull_meV_per_atom": 3, "band_gap_eV": 1.46, "magnetic_order": "none"}, "notes_on_the_results": {"notes": ["The gap with spin–orbit coupling is HSE06's, less the 0.09 eV that the coupling takes from the gap in r²SCAN on this structure."]}, "run_times": {"this_property": ["HSE06 single point with band energies (18 atoms, 24 k-points, bands at 3 k-points): 52 s on 32 vCPUs (AMD EPYC).", "r²SCAN single point, 2 runs (18 atoms): 30 s (20 k-points) and 74 s (80 k-points) on 4 vCPUs (AMD EPYC).", "r²SCAN single point with band energies (18 atoms, 20 k-points, bands at 48 k-points): 32 s on 16 vCPUs (AMD EPYC).", "r²SCAN single point with band energies (18 atoms, 20 k-points, bands at 4 k-points): 33 s on 4 vCPUs (AMD EPYC).", "r²SCAN+SOC single point with band energies (18 atoms, 20 k-points, with a search for the band edges over many further k-points): 3.1 min on 16 vCPUs (AMD EPYC).", "Together these used 95 vCPU-minutes.", "Of these, the runs added for a study of the band edges with spin–orbit coupling (methods run: r²SCAN, r²SCAN+SOC) used 67 vCPU-minutes.", "A calculation may also rest on runs that weren't added for it."]}}